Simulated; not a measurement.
{"formula": "Sc2Zn3Ga", "space_group": "Pmm2", "property": "electric field gradients and quadrupole couplings", "method": {"name": "r²SCAN", "program": "dft", "known_error": "In our tests on 74 crystals, none a known magnet or with a U, 83 quadrupole couplings lay typically 10% from the measured ones, but small ones can be far off, and in four salts with nearly degenerate d orbitals Fe's Mössbauer splittings were mostly 1.6 to 3 times too large."}, "notes": ["The gradients are for atoms at rest. Vzz is the tensor's principal value of largest size. A coupling is the size of eQVzz/h, for the isotope's tabulated quadrupole moment Q (Stone, IAEA, INDC(NDS)-0833, 2021). A site's number counts its element's sites in the structure's order.", "The gradients are those of the magnetic state, whose order, uneven filling of the orbitals or slight distortion can give a site a gradient or an asymmetry that the structure's symmetry forbids. Where it makes a site's atoms differ, the largest is given. An NQR line leaves out the hyperfine field of that order, which would split it."], "caution": "Some of these results are doubtful; see the notes after them.", "structure": {"cell": {"a": 3.216, "b": 4.297, "c": 7.455}, "sites": [["Sc", "1a", 0, 0, 0], ["Sc", "1b", 0, 0.5, 0.4999], ["Zn", "1c", 0.5, 0, 0.3372], ["Zn", "1c", 0.5, 0, 0.6681], ["Zn", "1d", 0.5, 0.5, 0.8298], ["Ga", "1d", 0.5, 0.5, 0.1651]], "relaxed_in": "r²SCAN", "starting_structure": "a calculated one from the Open Quantum Materials Database"}, "values": {"sites": {"Sc1": {"Vzz_1e21_V_per_m2": -2.44, "asymmetry": 0.05, "isotope": "45Sc", "quadrupole_coupling_size_MHz": 13.0, "highest_NQR_line_MHz": 2.79}, "Sc2": {"Vzz_1e21_V_per_m2": -2.37, "asymmetry": 0.1, "isotope": "45Sc", "quadrupole_coupling_size_MHz": 12.6, "highest_NQR_line_MHz": 2.7}, "Zn1": {"Vzz_1e21_V_per_m2": 5.61, "asymmetry": 0.28, "isotope": "67Zn", "quadrupole_coupling_size_MHz": 16.5, "highest_NQR_line_MHz": 4.89}, "Zn2": {"Vzz_1e21_V_per_m2": 7.5, "asymmetry": 0.07, "isotope": "67Zn", "quadrupole_coupling_size_MHz": 22.1, "highest_NQR_line_MHz": 6.63}, "Zn3": {"Vzz_1e21_V_per_m2": 6.84, "asymmetry": 0.29, "isotope": "67Zn", "quadrupole_coupling_size_MHz": 20.2, "highest_NQR_line_MHz": 5.96}, "Ga": {"Vzz_1e21_V_per_m2": 7.83, "asymmetry": 0.07, "Vzz_axis": "along a", "isotope": "69Ga", "quadrupole_coupling_size_MHz": 32.4, "highest_NQR_line_MHz": 16.2}}}, "ground_state": {"method": "r²SCAN", "program": "dft", "energy_above_hull_meV_per_atom": 19, "magnetic_order": "ferromagnetic", "kind_of_order_is_decided_in_this_method": false}, "notes_on_the_results": {"notes": ["By Löwdin's projections, Ga's p orbital along the axis of Vzz holds 0.85 electrons, and the two across it 1.14 each on average. These counts move charge from anions to cations, so they compare only between sites with like neighbours, and to about 0.03 electron. In our tests such counts followed large changes of a gradient, but not always those of about 10%.", "At Sc1, Sc2, Zn1, Zn2 and Zn3, a coarser mesh of k-points may change the gradient by up to a quarter, or by 0.04 × 10²¹ V/m² where it is small.", "The remaining notes are on the crystal's structure and ground state.", "The magnetic order is undecided, since a rougher run with opposed spins, which are slight within the atomic spheres, ended near or below parallel spins and wasn't followed up. DFT often gives a metal weak moments that the real one lacks, so this one's may not be real."]}, "run_times": {"this_property": ["r²SCAN single point with electric field gradients, 2 runs (6 atoms, spin-polarised): 55 s (1,680 k-points) and 1.9 min (3,744 k-points) on 16 vCPUs (AMD EPYC).", "r²SCAN single point (6 atoms, 880 k-points, spin-polarised): 2.5 min on 4 vCPUs (AMD EPYC).", "Together these used 55 vCPU-minutes."]}}